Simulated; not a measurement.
{"property": "migration barrier of a dopant or an impurity", "host": "ZnO", "host_structure": "wurtzite", "guest": "Cr", "defect": "interstitial Cr", "charge": 3, "unpaired_electrons": 3, "choice_of_charge": "A rough first look in r²SCAN tried the charges +3, +2, +1 and 0, and set aside +2, +1 and 0, for which it had no lowest form that held its carriers. This one was taken as the only one left. It needn't be the stable one at a given Fermi level.", "definition": "The highest point of the lowest path that was found on which the guest can travel without end in at least one direction, counted from the defect's lowest form (a form is a relaxed local minimum), at a fixed charge and spin. As for diffusion in equilibrium, the path needn't pass through that form, though a guest that starts there has to get out of it first. The guest may take a host atom's site while that atom stays beside it (within 3.3 Å for the lowest form, unless the path has a lower one, and about 4.7 Å on the way, or 0.3 Å more in the larger cell). It leaves out the energy to form the defect, and any trapping at others.", "method": "Plane-wave PAW DFT in our DFT code, on the host's r²SCAN lattice, with the supercell fixed and all atoms free. Forms were relaxed from many starts and joined by climbing-image elastic bands, in r²SCAN at 420 eV, in 96 sites with one mean-value k-point. The search then went on from its low forms and hops in 300 sites with one mean-value k-point. In all it took 115 relaxations and 104 bands in r²SCAN. r²SCAN's barrier is from single points on the deciding structures, at 520 eV with 2×2×2 k-points. HSE06's adds to each of those the change from r²SCAN to HSE06 in the 96-site cell, where both relaxed the forms and the bands. HSE06 had no search of its own. The number of unpaired electrons was held, and a path on which it changes could be lower. A charged cell has a uniform background, and no correction, which would nearly cancel in a barrier. There is no zero-point, thermal, spin–orbit or added dispersion term.", "known_errors": "Against measured barriers of interstitials, r²SCAN missed 13 in covalent semiconductors, mostly silicon, by 0.11 eV on average (at worst 0.75 too low); 5 of H, Li and He in TiO₂, SnO₂ and In₂O₃ by 0.42 eV on average (at worst 1.15 too low); and 10 loosely measured ones, most in nitrides, by 0.43 eV on average (at worst 1.15 too low). HSE06 did about as well. None was of a halogen or in HfO₂, ZrO₂ or Al₂O₃, and a measured barrier can include trapping or be along a harder direction. The search can miss a lower form or path. A second one, with other random starts and twice the effort, moved 3 of 97 barriers by over 0.1 eV. VASP, on the same structures, came within 0.02 eV of 18 r²SCAN barriers of closed-shell defects in hosts with a gap, on average, and 0.11 at worst.", "migration_barrier_eV": {"r2SCAN": 1.25, "HSE06": 1.26}, "r2SCAN_barrier_is_for_travel": "within the (0 0 1) plane", "directions": {"about": "These are r²SCAN's as relaxed, and those by extent count from form A. Directions and planes are in the conventional cell, and stand for their equivalents, which together may span more dimensions than one path does. All but the lowest had a lighter search, and so are upper bounds.", "r2SCAN_barriers_by_extent_of_travel_eV": {"within the (0 0 1) plane": 1.25}}, "path": {"about": "Structures and energies here are r²SCAN's as relaxed, before the final single points, and energies count from form A. A letter stands for all of a form's copies by symmetry, and a hop may be taken either way. Up to five of the lowest forms are listed, with those on the path. Other atoms than those named may lie well off their sites.", "forms": {"A": {"r2SCAN_energy_eV": 0.0, "is": "Cr between the sites. Nearest to the guest are 6 O at 1.99 to 2.10 Å and 3 Zn at 2.45 Å."}, "B": {"r2SCAN_energy_eV": 0.01, "is": "Cr between the sites. Nearest to the guest are 6 O at 1.94 to 2.20 Å."}, "C": {"r2SCAN_energy_eV": 0.6, "is": "Cr 0.5 Å from a site of Zn, with a displaced Zn atom 2.5 Å from it. Nearest to the guest are 4 O at 1.86 to 1.99 Å and 1 O at 2.23 Å."}, "D": {"r2SCAN_energy_eV": 0.62, "is": "Cr 0.3 Å from a site of Zn, with a displaced Zn atom 2.7 Å from it. Nearest to the guest are 4 O at 1.87 to 1.96 Å."}, "E": {"r2SCAN_energy_eV": 0.7, "is": "Cr 0.5 Å from a site of Zn, with a displaced Zn atom 2.6 Å from it. Nearest to the guest are 5 O at 1.87 to 2.15 Å."}}, "hops": [{"hop": 1, "between": ["A", "B"], "largest_moves": "Zn by 0.6 Å", "r2SCAN_energies_along_it_eV": [0.0, 0.01, 0.02, 0.01, 0.01]}, {"hop": 2, "between": ["B", "D"], "largest_moves": "Zn by 1.9 Å and Cr by 1.9 Å", "r2SCAN_energies_along_it_eV": [0.01, 0.18, 0.82, 1.25, 1.13, 0.79, 0.62], "is_the_highest": true, "its_moments_or_occupations_change_on_the_way": true}, {"hop": 3, "between": ["D", "D"], "largest_moves": "Zn by 0.8 Å, Zn by 0.8 Å and Zn by 0.8 Å", "r2SCAN_energies_along_it_eV": [0.62, 0.72, 0.77, 0.72, 0.62]}], "a_sequence_of_hops_that_repeats": [1, 2, 3, 2, 1], "at_the_highest_saddle": "Nearest to the guest are 3 O at 1.80 to 1.84 Å."}, "r2SCAN_as_relaxed_by_sites_in_the_supercell_eV": {"96": 1.38, "300": 1.25, "96, for the larger cell's form and saddle": 1.38}, "structures": {"about": "The cells are the host's r²SCAN ones. The atoms are those within 4.5 Å of the guest, in Å from it, as r²SCAN relaxed them. The saddle needn't lie beside the lowest form.", "space_group": "P6_3mc (186)", "conventional_cell_ang": [[3.235, 0.0, 0.0], [-1.618, 2.802, 0.0], [0.0, 0.0, 5.211]], "supercell_ang": [[0.0, 0.0, -15.634], [8.088, -14.008, 0.0], [-8.088, -14.008, 0.0]], "lowest_form": ["Cr 0.00 0.00 0.00", "O 0.00 1.69 1.06", "O -1.46 -0.84 1.06", "O 1.46 -0.85 1.06", "O 0.00 -1.68 -1.24", "O 1.46 0.84 -1.24", "O -1.46 0.84 -1.25", "Zn 1.94 -1.12 -0.99", "Zn -1.94 -1.12 -1.00", "Zn 0.00 2.24 -1.00", "Zn 1.72 0.99 1.95", "Zn -1.73 0.99 1.95", "Zn 0.00 -1.99 1.96", "Zn 0.00 -3.73 -0.76", "Zn 3.23 1.87 -0.76", "Zn -3.23 1.87 -0.76", "Zn 0.00 -1.87 -3.37", "Zn 1.62 0.93 -3.38", "Zn -1.62 0.93 -3.38", "O 3.25 1.87 1.20", "O 0.00 -3.75 1.20", "O -3.25 1.87 1.20", "Zn 0.00 3.76 1.82", "Zn -3.26 -1.88 1.83", "Zn 3.26 -1.88 1.83", "O -3.45 -1.99 -1.50", "O 3.45 -1.99 -1.50", "O 0.00 3.99 -1.50", "O 0.00 -1.86 3.86", "O 1.61 0.93 3.86", "O -1.61 0.93 3.86", "O 1.64 -0.95 -3.90", "O 0.00 1.90 -3.90", "O -1.64 -0.95 -3.90"], "highest_saddle": ["Cr 0.00 0.00 0.00", "O 0.05 0.86 1.58", "O -1.48 -0.06 -1.07", "O 1.61 -0.03 -0.90", "Zn -1.64 -2.08 -0.53", "O -1.51 -1.80 1.43", "Zn 1.77 -2.09 -0.50", "Zn 1.31 1.57 -1.92", "Zn -1.70 -0.03 2.29", "O 1.67 -1.85 1.46", "Zn 1.80 -0.06 2.28", "O 0.07 -2.81 -1.14", "O 0.13 2.95 -1.31", "Zn -3.18 0.95 -0.49", "Zn -1.49 0.04 -3.11", "Zn 0.06 2.83 2.12", "Zn 0.06 -2.83 2.13", "Zn 3.47 0.89 -0.35", "O -3.16 0.93 1.47", "O 0.19 1.03 -3.61", "O 3.31 0.92 1.56", "Zn -1.54 3.71 -0.55", "Zn 0.05 -2.85 -3.13", "Zn 1.66 3.88 -0.45", "Zn 1.76 -0.15 -3.87", "O -1.53 3.70 1.42", "O 3.11 2.65 -1.22", "O 1.68 3.73 1.48", "O -3.15 2.78 -1.16", "O -1.52 -1.82 -3.70", "O -1.55 0.00 4.19", "O -3.23 -2.85 -1.19"]}, "warnings_in_any_run_including_those_set_aside": {"cutoff_below_recommended": "The cutoff of 420 eV is below the recommended 500 eV.", "changed_orbitals": "An atom's p, d or f electrons moved to other orbitals or atoms between two SCF runs.", "barrier_in_doubt": "The path is highest at an end point, so it has no barrier, to the accuracy of force_tolerance.", "neb_electronic_states": "The barrier may be based on energies from two different electronic states.", "neb_end_point": "The last end point is at least 0.539 eV higher than another geometry on the same side of the energy maximum, so the barrier from this end point is underestimated."}, "run_times": ["a first look at one charge, with several r²SCAN relaxations side by side, in our DFT code (97 atoms): 847 s on 16 vCPUs (AMD EPYC).", "a stretch of the search, which is many r²SCAN relaxations and elastic bands, in our DFT code, 6 runs (97 atoms): 2,082 to 7,142 s each on 16 vCPUs (AMD EPYC).", "r²SCAN single point, in our DFT code, 4 runs (97 atoms): 23 to 48 s each on 16 vCPUs (AMD EPYC).", "a stretch of the search, which is many r²SCAN relaxations and elastic bands, in our DFT code, 5 runs (301 atoms): 6,272 to 7,713 s each on 32 vCPUs (AMD EPYC).", "r²SCAN single point, at the higher cutoff and on the finer mesh, in our DFT code, 2 runs (301 atoms): 765 to 919 s each on 16 vCPUs (AMD EPYC).", "r²SCAN single point, at the higher cutoff and on the finer mesh, in our DFT code (301 atoms): 579 s on 32 vCPUs (AMD EPYC).", "relaxations in r²SCAN and then in HSE06, in our DFT code (97 atoms): 215 s on 16 vCPUs (AMD EPYC).", "elastic bands in r²SCAN and then in HSE06, with their ends' relaxations, in our DFT code (97 atoms): 1,757 s on 16 vCPUs (AMD EPYC).", "HSE06 single point, in our DFT code (97 atoms): 173 s on 16 vCPUs (AMD EPYC)."]}